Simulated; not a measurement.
{"material": "Fm-3m Yb(110) on C2/m Pt₃Si(10-1)", "family": "joints between two conductors", "design": {"substrate": "Pt3Si", "film": "Yb", "fit": 1}, "method": "One abrupt interface between two stoichiometric slabs in vacuum, at 0 K, with the film strained to the substrate. Indices are on the axes of each space group's standard setting. Each crystal was relaxed beforehand in r²SCAN+rVV10 in VASP. The learned potential PET-MAD ranked its faces and endings, and with D3 chose the arrangement, and but for magnetic metals and some other magnets set the film's thinning and inner displacements and each slab's far face, which DFT holds as they are. r²SCAN+rVV10 in our DFT code (PAW, 480 eV, dipole correction) relaxed up to 6 Å on each side of the interface, and the same atoms of each slab alone, for up to three pairs of endings. The values are those of the pair with the highest work of separation less the cost of its two cuts, which is the potential's less what the bare slabs gain in DFT.", "check_against_measurements": {"summary": "The works were compared with published values for 30 pairs. The 6 pairs of solid elements, whose values rest on estimated surface energies, were 0.27 J/m² off (root mean square), but the 24 of a metal on a carbide, nitride or boride, mostly measured as liquid drops and then raised by 28% (the median by which the solid metals' calculated surface energies exceed their liquids' measured surface tensions), were 1.3 J/m² too high on average, and their differences hardly beat predicting none (1.15 against 1.26 J/m²). The work functions of 41 faces, nearly all of elements, were 0.31 eV off, and 0.11 eV too low on average. Works between other compounds, and the distance, are unchecked. About a fifth of the library was added after this comparison: most of its magnets, ordered alloys and semimetals, every crystal of over 24 atoms, and those with Pr, Nd or a noble gas.", "properties": {"work of separation": {"bar": "missed, with an error in a change of 1.18 J/m², against a bar of 0.45 and 1.44 for predicting no change", "least_change_taken_as_resolved": "1.45 J/m²"}, "contact potential": {"bar": "missed, with an error in a change of 0.41 eV, against a bar of 0.30 and 0.82 for predicting no change", "least_change_taken_as_resolved": "0.45 eV"}}}, "warnings": ["Nothing tests how far the two crystals would react in time, or whether this interface could be grown. Other faces, endings or oxygen contents can give very different values."], "caution": "Some of these results are doubtful; see the notes after them.", "substrate": {"formula": "Pt3Si", "space_group": "C2/m", "lattice_lengths_A": [7.682, 7.844, 5.382], "face": "(10-1)", "cells_in_the_ending": 1, "outer_planes_before_relaxing": "Si, Pt at 0.3 Å, Pt₄ at 1.1 Å, Pt at 1.9 Å", "on_the_relaxed_bare_face": "each element's outermost atom lies at a depth of 0.0 Å for Si and 0.4 Å for Pt", "bare_work_function_eV": 5.23}, "film": {"formula": "Yb", "space_group": "Fm-3m", "lattice_lengths_A": [5.35, 5.35, 5.35], "face": "(110)", "cells_in_the_ending": 1, "outer_planes_before_relaxing": "Yb, Yb at 1.9 Å", "note": "The lattice lengths are the unstrained crystal's, and the bare levels the strained film's.", "bare_work_function_eV": 2.79}, "fit": "2 cells of Yb(110) on 1 of Pt₃Si(10-1), with [001] along [101], in 44.1 Å² and 54 atoms; the film is strained by +5.0% and +3.7% in the plane and −1.8% along its normal", "values": {"work_of_separation_J_per_m2": 3.96, "shortest_distance_across_A": 2.7, "contact_potential_eV": -2.44}, "standard_errors": {}, "definitions": {"work_of_separation_J_per_m2": "The energy to part the interface into two relaxed slabs, with the film still strained.", "shortest_distance_across_A": "The shortest distance between an atom of the substrate and one of the film.", "contact_potential_eV": "The film's work function less the substrate's, on the bare faces that join."}, "search": ["the learned potential PET-MAD, with D3's dispersion, relaxed 32 placings, and has a work of separation of 3.51 J/m² for this one", "Pt₃Si ends, before relaxing and in one cell of its face, in Si, Pt at 0.3 Å, Pt₄ at 1.1 Å, Pt at 1.9 Å", "the potential has no spin, and was given Ca in place of Yb"], "other_endings": [], "bonding": "shortest distance across 2.70 Å (Yb–Pt, the film's atom first); contacts within 1.17 times their covalent radii and 0.7 Å of both atoms' shortest: Yb–Pt 29.5 per nm² at 2.70–3.14 Å, Yb–Si 13.6 per nm² at 2.86–3.13 Å", "structure": {"cell_A": [[5.617, 0.0, 0.0], [0.0, 7.844, 0.0], [0.0, 0.0, 38.4]], "symbols": "Si Pt Pt Pt Pt Pt Pt Si Si Pt Pt Pt Pt Pt Pt Si Si Pt Pt Pt Pt Pt Pt Si Si Pt Pt Pt Pt Pt Pt Si Si Pt Pt Pt Pt Pt Pt Si Yb Yb Yb Yb Yb Yb Yb Yb Yb Yb Yb Yb Yb Yb", "substrate_atoms": 40, "positions_from_the_learned_potential_A": [[1.35, 0.0, 6.71], [4.1, 3.92, 7.07], [5.36, 1.48, 7.62], [5.36, 6.37, 7.62], [2.57, 6.06, 7.58], [2.57, 1.79, 7.58], [0.97, 3.92, 8.44], [3.78, 0.0, 8.65], [4.29, 3.92, 9.27], [1.41, 0.0, 9.54], [2.63, 5.35, 10.3], [2.63, 2.5, 10.3], [5.46, 2.13, 10.35], [5.46, 5.72, 10.35], [3.83, 0.0, 11.02], [1.05, 3.93, 11.43], [1.45, 0.0, 11.87], [4.25, 3.92, 12.22], [5.48, 1.44, 13.0], [5.48, 6.4, 13.0], [2.67, 6.07, 13.0], [2.67, 1.78, 13.0], [1.1, 3.92, 13.78], [3.88, 7.84, 14.1], [4.32, 3.92, 14.57], [1.46, 7.84, 14.94], [2.71, 5.34, 15.67], [2.72, 2.5, 15.67], [5.53, 2.15, 15.66], [5.53, 5.69, 15.66], [3.84, 7.84, 16.41], [1.27, 3.92, 16.99], [1.43, 0.0, 17.32], [4.58, 3.92, 17.55], [5.35, 1.44, 18.37], [5.35, 6.4, 18.37], [2.54, 5.95, 18.41], [2.54, 1.9, 18.42], [3.57, 3.93, 20.04], [3.74, 7.84, 19.43], [0.99, 0.03, 31.69], [3.79, 2.0, 29.82], [0.98, 0.04, 27.92], [3.79, 2.0, 25.94], [0.97, 0.02, 24.18], [3.75, 1.92, 21.87], [1.04, 7.84, 20.46], [0.99, 3.95, 31.69], [3.79, 5.92, 29.82], [0.98, 3.96, 27.92], [3.79, 5.92, 25.94], [1.0, 3.94, 23.93], [3.76, 5.93, 21.89], [0.77, 3.92, 19.97]], "relaxed_positions_A": [[1.35, 0.0, 6.71], [4.1, 3.92, 7.07], [5.36, 1.48, 7.62], [5.36, 6.37, 7.62], [2.57, 6.06, 7.58], [2.57, 1.79, 7.58], [0.97, 3.92, 8.44], [3.78, 0.0, 8.65], [4.29, 3.92, 9.27], [1.41, 0.0, 9.54], [2.63, 5.35, 10.3], [2.63, 2.5, 10.3], [5.46, 2.13, 10.35], [5.46, 5.72, 10.35], [3.83, 0.0, 11.02], [1.05, 3.93, 11.43], [1.45, 0.0, 11.87], [4.25, 3.92, 12.22], [5.48, 1.44, 13.0], [5.48, 6.4, 13.0], [2.67, 6.07, 13.0], [2.67, 1.78, 13.0], [1.1, 3.92, 13.78], [3.88, 7.84, 14.09], [4.36, 3.92, 14.57], [1.47, 7.84, 14.93], [2.73, 5.34, 15.67], [2.73, 2.5, 15.67], [5.54, 2.12, 15.67], [5.54, 5.72, 15.67], [3.85, 7.84, 16.42], [1.26, 3.92, 16.92], [1.44, 0.0, 17.3], [4.58, 3.92, 17.5], [5.36, 1.44, 18.38], [5.36, 6.4, 18.38], [2.55, 5.96, 18.39], [2.56, 1.89, 18.39], [3.67, 3.93, 20.02], [3.76, 7.85, 19.43], [1.04, 0.01, 31.18], [3.85, 1.98, 29.31], [1.04, 0.02, 27.41], [3.84, 1.97, 25.43], [1.02, 0.01, 23.87], [3.81, 1.88, 21.77], [1.08, 7.84, 20.42], [1.04, 3.93, 31.18], [3.85, 5.9, 29.31], [1.04, 3.94, 27.41], [3.84, 5.9, 25.43], [1.05, 3.93, 23.58], [3.81, 5.97, 21.78], [0.87, 3.92, 19.87]], "largest_force_eV_per_A": 0.02}, "notes_on_the_results": {"warnings": ["The joined cell has rearranged, moving an atom of Pt in Pt₃Si by 2.6 Å, and another search could end elsewhere.", "The crystals have begun to react or mix, and the values include that. These atoms have lost at least half of their shortest bonds to their own crystal, and are bonded to the other: 1 Pt of Pt₃Si (from Si to Yb)."]}, "run_times": ["structure search with the learned potential PET-MAD and D3 (54 atoms): 146 s on 16 vCPUs (Intel Xeon).", "r²SCAN+rVV10 relaxation of a slab in our DFT code, 2 runs (14 to 54 atoms): 387 to 708 s each on 16 vCPUs (AMD EPYC, Intel Xeon).", "r²SCAN+rVV10 single point of a slab in our DFT code, 2 runs (14 to 54 atoms): 72 to 530 s each on 16 vCPUs (AMD EPYC).", "r²SCAN+rVV10 relaxation of a slab in our DFT code (40 atoms): 63 s on 16 vCPUs (AMD EPYC).", "r²SCAN+rVV10 single point of a slab in our DFT code (40 atoms): 43 s on 16 vCPUs (Intel Xeon)."]}